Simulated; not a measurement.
{"fragment": "CH3CH2C(O)CCHC", "formula": "C6H6O", "face": "Mo(110)", "about": "Part of a network of reactions for the thermal atomic layer deposition of Mo on itself. The slab was cut from the crystal at rev-vdW-DF2's lattice (a = 3.149 Å), and is 6.7 Å thick, with its lowest 50% of atoms held. In rev-vdW-DF2's tests of this slab with Cl, CO and an adatom, a finer k-mesh than the energies' moved an energy of adsorption by up to 0.03 eV (1.5%), a wider cell (where the site was the same) by 0.02 eV (0.8%), and more held layers by 0.02 eV (0.9%), where the percentages are of those energies' mean size. ", "method": "Plane-wave PAW DFT. rev-vdW-DF2 made the structures and vibrations, from starts that learned potentials proposed, and r²SCAN+rVV10, optB88-vdW and RPBE are single points on those structures. optB88-vdW is close kin to rev-vdW-DF2, so their agreement shows little, and RPBE has no dispersion, so it binds large fragments too weakly. A star marks what is adsorbed. Each fragment is alone in its cell on a clean face, where a film that grows is crowded and rough. Energies are electronic, with no zero-point energy unless they say so. The slab is Mo64, with its lowest 32 atoms held, in a cell of 1.12 nm² by 25 Å, with a dipole correction. Its k-mesh is 2×2 shifted for structures and 3×3 for energies, which are extrapolated from a Gaussian smearing of 0.2 eV. Each energy had a search for lower electronic states. rev-vdW-DF2's also tested for a magnet, and the other methods have spin only where it found one. Free molecules and solids were relaxed in rev-vdW-DF2 too, in cells and meshes of their own, and each method has one cutoff for them and the slab. Atoms count as bonded within 1.22 times the sum of their covalent radii plus 0.1 Å, and hollows of different stacking aren't told apart. Wavenumbers are with the slab held still, so by the reduced mass the stretch of a bond to one of its atoms is too low, by up to about half where that atom is much the lighter.", "search": "The learned potential PET-MAD relaxed 112 starts, which were made by docking it at random sites. It then tried 96 changes to the lowest. Another learned potential relaxed 144 more starts. DFT relaxed 5 of the proposed structures.", "known_errors": ["Against 9 binding energies of H, O and small molecules on Ru, Rh and Ir, derived from measurements, the mean absolute error was 0.33 eV (29% of the mean size) in rev-vdW-DF2, 0.49 (43%) in r²SCAN+rVV10, 0.33 (29%) in optB88-vdW and 0.29 (25%) in RPBE. In rev-vdW-DF2, all of them were too strong. RPBE's error is mostly that of NH₃ and two alkanes, which it binds too weakly or not at all. In rev-vdW-DF2, 7 differences between them of over 0.2 eV (0.61 on average) were 25% off, and 100% had the right sign. So rev-vdW-DF2 missed our pass mark (0.2 eV and 25%, with differences under 50% off and 85% right in sign). Trends between faces are barely tested. No measured case had a halogen, a precursor or a large ligand, or was on Mo or a compound.", "A random 75 early fragments were searched again, about three times as hard and from another seed. In rev-vdW-DF2 that found a state over 0.1 eV lower (3% of a mean formation energy) in 6 of them, by at most 0.8 eV. The larger ones among them had had about 50 to 65 starts on PET-MAD, where later ones have 112."], "first_starts_that_became_something_else_on_PET-MAD": {"CH3CH2CCCHC* + O*": 4}, "formation_energy_eV": {"reaction": "6 CH4(g) + H2O(g) → CH3CH2C(O)CCHC* + 10 H2(g)", "rev-vdW-DF2": 3.85, "r²SCAN+rVV10": 4.39, "optB88-vdW": 3.86, "RPBE": 6.21, "range": "2.36 eV, 52% of their mean size (0.54 eV without RPBE)", "signs": "agree"}, "in_rev-vdW-DF2": {"bonded": "C to 3 Mo (×2); C to 2 Mo; C to 1 Mo; O to 2 Mo", "bonds_to_the_slab_Å": {"C1–Mo(s)": [2.01, 2.11, 2.27], "C2–Mo(s)": [2.48, 2.59, 2.7], "C4–Mo(s)": [2.17, 2.24], "C5–Mo(s)": [2.53], "O6–Mo(s)": [2.13, 2.18]}, "own_bonds_Å": {"C1–C2": 1.44, "C2–C4": 1.46, "C4–C5": 1.41, "C5–O6": 1.38, "C5–C7": 1.51, "C7–C10": 1.53}, "bader_charge_e": -2.09, "bader_charges_e": {"C1": -0.85, "C2": -0.15, "C4": -0.49, "C5": 0.38, "O6": -1.11, "C7": 0.06, "C10": 0.02}, "work_function_eV": {"clean": 4.84, "with_it": 4.35}, "d_band_centre_of_the_bonded_atoms_when_clean_eV": -0.21, "largest_move_of_a_slab_atom_Å": 0.14, "wavenumbers_cm-1": "58 92 120 161 202 223 241 290 320 366 426 464 492 537 549 617 744 763 787 960 1028 1039 1072 1142 1162 1239 1242 1291 1354 1389 1402 1430 1443 2892 2905 2955 2979 2990 3019", "poses_and_their_eV_above_it_on_the_structures_mesh": [["C to 3 Mo (×2); C to 2 Mo; C to 1 Mo; O to 2 Mo", 0.0], ["C to 3 Mo (×2); C to 1 Mo (×2); O to 2 Mo", 0.03], ["C to 4 Mo; C to 2 Mo; C to 3 Mo; C to 1 Mo; O to 3 Mo", 0.16], ["C to 3 Mo (×3); C to 1 Mo; O to 2 Mo", 0.23]], "structure_Å": "C1 0.00 0.00 1.35; C2 -1.02 0.79 1.99; H3 -0.80 1.41 2.87; C4 -2.37 0.33 1.67; C5 -3.55 0.93 2.16; O6 -4.74 0.36 1.74; C7 -3.64 1.73 3.43; H8 -2.70 2.28 3.57; H9 -3.68 0.98 4.25; C10 -4.84 2.66 3.55; H11 -4.86 3.14 4.54; H12 -5.79 2.13 3.41; H13 -4.78 3.47 2.79; Mo(s) 1.23 -0.99 0.11; Mo(s) 0.27 1.63 0.03; Mo(s) -1.58 -0.99 0.05; Mo(s) -2.44 1.78 0.06; Mo(s) -4.24 -0.98 0.09; Mo(s) -5.23 1.63 0.10"}, "run_times": ["a search for a fragment's poses with the learned potential PET-MAD (77 atoms): 397 s on 16 vCPUs (AMD EPYC).", "relaxations with a learned potential, and not DFT (77 atoms): 33 s on one shared H100.", "rev-vdW-DF2 relaxation of a slab, 6 runs (64 to 77 atoms): 29 to 208 s each on 16 vCPUs (AMD EPYC).", "rev-vdW-DF2 single point on a slab, with a search for lower electronic states, 3 runs (64 to 77 atoms): 20 to 420 s each on 16 vCPUs (AMD EPYC, Intel Xeon).", "r²SCAN+rVV10 single point on a slab, with a search for lower electronic states, 2 runs (64 to 77 atoms): 166 to 257 s each on 16 vCPUs (AMD EPYC, Intel Xeon).", "optB88-vdW single point on a slab, with a search for lower electronic states, 2 runs (64 to 77 atoms): 41 to 80 s each on 16 vCPUs (AMD EPYC).", "RPBE single point on a slab, with a search for lower electronic states, 2 runs (64 to 77 atoms): 45 to 104 s each on 16 vCPUs (AMD EPYC, Intel Xeon).", "rev-vdW-DF2 force constants of an adsorbate by finite differences in the DFT code, 3 runs (77 atoms): 464 to 569 s each on 16 vCPUs (AMD EPYC)."]}